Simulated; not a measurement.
{"formula": "ZrAl3", "space_group": "I4/mmm", "property": "relaxed structure and ground state", "method": {"name": "PBEsol", "program": "dft", "in_general": "The crystal is relaxed with density functional theory in a plane-wave PAW code, using PBEsol, a GGA functional, with spin. DFT starts from a learned potential's guess (PET-MAD or PET-OMat) where that lies near the starting structure, and from the starting structure too where the guess goes far. A few collinear magnetic orders are tried wherever a moment survives, and the relaxation keeps the starting symmetry unless such an order lowers it. All this is at 0 K, for perfectly ordered crystals, without zero-point energy, spin–orbit coupling, a Hubbard U or long-range dispersion forces."}, "structure": {"cell": {"a": 3.985, "c": 17.18}, "sites": [["Zr", "4e", 0, 0, 0.1189], ["Al", "4c", 0, 0.5, 0], ["Al", "4d", 0, 0.5, 0.25], ["Al", "4e", 0, 0, 0.3748]], "relaxed_in": "PBEsol", "starting_structure": "a measured one from the Crystallography Open Database", "before_relaxation": {"space_group": "I4/mmm", "cell": {"a": 3.999, "c": 17.283}, "sites": [["Zr", "4e", 0, 0, 0.1189], ["Al", "4c", 0, 0.5, 0], ["Al", "4d", 0, 0.5, 0.25], ["Al", "4e", 0, 0, 0.375]]}}, "values": {"volume_Å3_per_atom": 17.05, "density_g_per_cm3": 4.19, "formation_energy_eV_per_atom": -0.502, "band_gap_eV": 0.0, "magnetic_order": "none"}, "measured": ["Measured at an unlisted temperature: a = 3.999 Å and c = 17.283 Å (Ma et al., Acta Crystallographica B, 1992; COD 2100751). The relaxed volume is 1.3% smaller. In the measured cell, the relaxed fractional coordinates put every atom within 0.01 Å of its measured place."], "notes_on_the_results": {"notes": ["Relaxed ZrAl₃: space group I4/mmm, 8 atoms in the primitive cell, 17.05 Å³ per atom, 4.19 g/cm³", "Neighbours: Zr has 12 Al (4 at 2.82, 4 at 2.85 and 4 at 3.01 Å) [cuboctahedron]. Al1 has 8 Al (4 at 2.82 and 4 at 2.93 Å) and 4 Zr at 2.85 Å [cuboctahedron]. Al2 has 8 Al (4 at 2.82 and 4 at 2.93 Å) and 4 Zr at 3.01 Å [cuboctahedron]. Al3 has 4 Zr at 2.82 Å and 8 Al at 2.93 Å [cuboctahedron]. The shortest Zr–Zr distance is 3.99 Å.", "Formation energy: −0.502 eV per atom, from hcp Zr (space group P6_3/mmc) and fcc Al (space group Fm-3m).", "Magnetism: no moments survive from a start with parallel spins.", "Band gap (PBEsol): none, so it is a metal. Its electrons could fill whole bands, but these overlap the next by at least 1.93 eV. The density of states at the Fermi level, averaged over about 0.1 eV, is 0.26 per eV per atom."]}, "run_times": {"this_calculation": ["PBEsol single point, 4 runs (8 atoms): from 3 s (243 k-points, light settings) to 7 s (64 k-points, spin-polarised) on 4 vCPUs, summing to 18 s.", "PBEsol relaxation (8 atoms, 243 k-points, 5 steps): 5 s on 4 vCPUs (AMD EPYC).", "PBEsol single point with band energies (8 atoms, 400 k-points, bands at 157 k-points): 12 s on 4 vCPUs (Intel Xeon).", "Together these used 2.3 vCPU-minutes."]}}